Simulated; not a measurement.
{"formula": "La5MgCo2", "space_group": "Immm", "property": "plasma frequency and Fermi velocity", "method": {"name": "r²SCAN", "program": "The DFT code and BoltzTraP2 26.3.1", "known_error": "In our tests on 28 metals, its plasma frequencies missed the measured ones by 13% in the median and were mostly too high, most of all in the magnets Fe and FeSn, at 1.7 and 2.6 times the measured."}, "notes": ["BoltzTraP2 interpolated the bands from 2758 irreducible k-points. The sums over the Fermi surface are at 300 K, without spin–orbit coupling. The plasma frequency is Drude's, unscreened. All electrons are taken to have one mean free path λ, which isn't calculated. Correlations that make electrons heavier are left out.", "The remaining notes are on the crystal's structure and ground state.", "r²SCAN puts the magnetic metals Cr, Fe and Co too low in energy beside many of their compounds, so one that has been made can seem unstable, most of all where that element is among its competing phases."], "structure": {"cell": {"a": 4.159, "b": 7.353, "c": 15.228}, "sites": [["La", "2a", 0, 0, 0], ["La", "8l", 0, 0.2457, 0.3447], ["Mg", "2d", 0.5, 0, 0.5], ["Co", "4i", 0, 0, 0.1774]], "relaxed_in": "r²SCAN", "starting_structure": "a calculated one from the Alexandria database"}, "values": {"plasma_frequency_eV": 3.05, "rms_fermi_velocity_1e5_m_per_s": 3.41, "resistivity_times_mean_free_path_1e-16_ohm_m2": 20.1, "lowest_plasma_frequency_eV": 2.77, "highest_plasma_frequency_eV": 3.42, "resistivity_times_mean_free_path_along_best_axis_1e-16_ohm_m2": 17.6, "resistivity_times_mean_free_path_along_worst_axis_1e-16_ohm_m2": 23.4}, "ground_state": {"method": "r²SCAN", "program": "dft", "energy_above_hull_meV_per_atom": 115, "magnetic_order": "none"}, "notes_on_the_results": {"notes": ["The plasma frequency is 3.42 eV along a, 2.91 along b and 2.77 along c, with a root mean square of 3.05. On their own k-mesh, these sums have 0.89 states per eV and atom at the Fermi level.", "The resistivity times λ is 17.6 × 10⁻¹⁶ Ω m² along a, 20.0 along b and 23.4 along c, with a harmonic mean of 20.1."]}, "run_times": {"this_property": ["r²SCAN single point with band energies (8 atoms, 192 k-points, bands at 77 k-points): 17 s on 4 vCPUs (AMD EPYC).", "r²SCAN single point with band energies, 9 runs (8 atoms, 192 k-points): from 13 s (bands at 454 k-points) to 34 s (bands at 1,104 k-points) on 16 vCPUs, summing to 3.3 min.", "BoltzTraP2, band interpolation and Boltzmann transport, 5 runs (8 atoms, 7 bands): from 4 s (77 irreducible k-points) to 61 s (2,758 irreducible k-points) on 4 vCPUs (AMD EPYC), summing to 84 s.", "Together these used 60 vCPU-minutes."]}}